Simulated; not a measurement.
{"formula": "MgHfCoNi", "space_group": "F-43m", "property": "plasma frequency and Fermi velocity", "method": {"name": "r²SCAN", "program": "The DFT code and BoltzTraP2 26.3.1", "known_error": "In our tests on 28 metals, its plasma frequencies missed the measured ones by 13% in the median and were mostly too high, most of all in the magnets Fe and FeSn, at 1.7 and 2.6 times the measured."}, "notes": ["BoltzTraP2 interpolated the bands from 168 irreducible k-points. The sums over the Fermi surface are at 300 K, without spin–orbit coupling. The plasma frequency is Drude's, unscreened. All electrons are taken to have one mean free path λ, which isn't calculated. Correlations that make electrons heavier are left out.", "These are the figures of the magnetic order that is given, and can change much with that order.", "The remaining notes are on the crystal's structure and ground state.", "r²SCAN puts the magnetic metals Cr, Fe and Co too low in energy beside many of their compounds, so one that has been made can seem unstable, most of all where that element is among its competing phases.", "r²SCAN can give a metal moments that are too large, or that the real one lacks, and can choose the wrong order."], "values": {"plasma_frequency_eV": 4.15, "rms_fermi_velocity_1e5_m_per_s": 4.93, "resistivity_times_mean_free_path_1e-16_ohm_m2": 14.7}, "structure": {"cell": {"a": 6.176}, "sites": [["Mg", "4a", 0, 0, 0], ["Hf", "4b", 0.5, 0.5, 0.5], ["Co", "4c", 0.25, 0.25, 0.25], ["Ni", "4d", 0.75, 0.75, 0.75]], "relaxed_in": "r²SCAN", "starting_structure": "a calculated one from the Alexandria database"}, "ground_state": {"method": "r²SCAN", "program": "dft", "energy_above_hull_meV_per_atom": 57, "magnetic_order": "antiferromagnetic"}, "notes_on_the_results": {"notes": ["On their own k-mesh, these sums have 0.40 states per eV and atom at the Fermi level."]}, "run_times": {"this_property": ["r²SCAN single point with band energies, 3 runs (8 atoms, 720 k-points, spin-polarised): from 21 s (bands at 75 k-points) to 50 s (bands at 320 k-points) on 16 vCPUs (AMD EPYC), summing to 96 s.", "BoltzTraP2, band interpolation and Boltzmann transport, 2 runs (8 atoms, 14 bands): 6 s (75 irreducible k-points) and 7 s (168 irreducible k-points) on 4 vCPUs (AMD EPYC).", "Together these used 26 vCPU-minutes."]}}